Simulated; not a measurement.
{"molecule": "SiH2ClBr", "what": "The cross section and rate for the ionisation of bromochlorosilane by electrons, with its polarisability, in the gas", "formula": "H2BrClSi", "about": "Each species is calculated as one molecule in vacuum, in its lowest form found. Molecules are chosen to fill series, and some have never been made.", "series": ["The ions of SiClBrX2, in the gas", "The ions of SiH2BrX, in the gas", "The ions of SiH2ClX, in the gas", "The ions of SiHₙClBr, in the gas"], "method": {"structure": "The lowest form found of the neutral, a singlet, from starts that the learned potential OrbMol-v2 proposed. It was relaxed in ωB97X-D3(BJ), in PySCF.", "cross_section": "The binary-encounter-Bethe (BEB) model of Kim and Rudd (Phys. Rev. A 50, 3954), a formula with no fitted constant, on the binding and kinetic energies of Hartree–Fock orbitals from PySCF 2.15.1. Those are in def2-TZVP. The level with the largest share (94%) of the orbital that ωB97X-D3(BJ)'s ion lacks is moved to ωB97M-V's vertical ionisation energy, as is any that lies above that, and the others keep Hartree–Fock's energies, which are often too deep. The rates depend strongly on those levels, so they're rougher than the peak. It's the total over all the ions that a collision gives, but leaves out excitation followed by autoionisation. Orbitals of like energies are listed together. Atoms beyond Ne have that basis uncontracted, and SBKJC core potentials, after Huo and Kim (Chem. Phys. Lett. 319, 576). Ionisation from those cores is left out.", "on_G₀W₀'s_levels": "The same sum, on ωB97X-D3(BJ)'s orbitals in that basis, with their binding energies from PySCF's G₀W₀ (density-fitted, by analytic continuation), and with no level moved. Each estimates a band of the photoelectron spectrum, without spin–orbit coupling, though beyond about 20 eV a real band often breaks up into satellites. Levels that DFT puts deeper than 40 eV only keep DFT's energies, and are marked so. A level's make-up is Löwdin's, in the free atoms' orbitals.", "dipole_and_polarisability": "ωB97M-V without its VV10 term, in PySCF, with all electrons in x2c-TZVPPall and diffuse functions. The polarisability is the electronic part alone, from the dipole in small static fields."}, "checks_against_measurements": ["On 13 measured peak cross sections of main-group molecules (etchants, CO2 and halides of Si, Ga, Ge and Sn), BEB on Hartree–Fock's levels is off by a mean of 1.54 Å² (20.6%), and it misses the limits that were set beforehand (20% in values, 50% in their differences, and 85% of those with the right sign). Its mean signed error is -9.8%, and its largest is 3.71 Å². Its differences between related molecules are 38% off, and 10 of the 11 that are clearly not zero have the right sign. On those 13, BEB on G₀W₀'s levels is off by 22.7%, and misses the limits too. On 7 more (alcohols, oxides of nitrogen and C2H2), which are too few to judge, the two are off by 12.5% and 20.6%, or 16.1% and 19.5% with a rough value for SiMe4.", "The rates, and the cross sections away from the peak, aren't checked.", "On 240 measured photoelectron bands up to 20 eV, of 50 small closed-shell molecules with no metal (matched in order), G₀W₀ is off by a mean of 0.24 eV (1.6%) and at most 1.0 eV, which passes the limit of 3% that was set beforehand. On 58 measured first bands of closed shells, many with heavy atoms, G₀W₀ is off by a mean of 0.15 eV (1.3%) and at most 0.5 eV, which passes the limit of 3% that was set beforehand. Radicals' aren't checked.", "On 16 measured polarisabilities (of hydrides, halides, three metallocenes and OsO4), ωB97M-V is off by a mean of 0.31 Å³ (3.6%), which passes the limit of 6% that was set beforehand, as do its trends. Its mean signed error is -2.2%, and its largest is 0.93 Å³. Its differences between related molecules are 11% off, and 23 of the 23 that are clearly not zero have the right sign."], "vertical_ionisation_energy_eV": {"ωB97M-V": 11.01, "PBE0-D3(BJ)": 10.8, "r²SCAN-D4": 10.62, "B2GP-PLYP-D3(BJ)": 11.08, "CCSD(T)": 11.15}, "Hartree–Fock_orbitals_[binding_eV,kinetic_eV,electrons]": [[11.7, 18.7, 4, "moved to the ionisation energy"], [12.8, 21.9, 4], [14.4, 18.8, 2], [15.1, 15.0, 2], [15.1, 20.1, 2], [19.8, 12.4, 2], [28.6, 13.0, 2], [30.4, 13.6, 2]], "BEB_cross_section_Å²": {"12 eV": 0.273, "15 eV": 1.53, "20 eV": 4.3, "30 eV": 7.85, "50 eV": 10.4, "70 eV": 10.6, "100 eV": 10.0, "200 eV": 7.56, "500 eV": 4.25, "1000 eV": 2.53}, "its_peak": {"eV": 65, "Å²": 10.7}, "BEB_rate_coefficient_for_Maxwellian_electrons_m³_per_s": {"kT = 2 eV": {"value": 2.2e-16, "with_the_methods'_highest_and_lowest_ionisation_energies": [2.1e-16, 2.6e-16]}, "kT = 3 eV": {"value": 2.1e-15, "with_the_methods'_highest_and_lowest_ionisation_energies": [2e-15, 2.3e-15]}, "kT = 5 eV": {"value": 1.5e-14, "with_the_methods'_highest_and_lowest_ionisation_energies": [1.4e-14, 1.6e-14]}, "kT = 10 eV": {"value": 7.8e-14, "with_the_methods'_highest_and_lowest_ionisation_energies": [7.7e-14, 8.1e-14]}}, "on_G₀W₀'s_levels": {"G₀W₀_levels_[binding_eV,kinetic_eV,electrons,make-up]": [[11.3, 19.2, 4, "81% Br 4p"], [12.2, 22.1, 4, "67% Cl 3p"], [13.8, 18.4, 2, "44% Br 4p, 29% Cl 3p"], [14.3, 20.0, 2, "57% Cl 3p"], [14.4, 14.9, 2, "38% Si 3p, 34% H 1s"], [18.4, 12.5, 2, "36% Si 3s, 25% H 1s"], [24.5, 13.5, 2, "76% Br 4s"], [25.8, 13.3, 2, "72% Cl 3s"]], "BEB_cross_section_Å²": {"12 eV": 0.187, "15 eV": 1.7, "20 eV": 4.67, "30 eV": 8.48, "50 eV": 11.1, "70 eV": 11.3, "100 eV": 10.6, "200 eV": 7.97, "500 eV": 4.46, "1000 eV": 2.65}, "its_peak": {"eV": 64, "Å²": 11.4}, "BEB_rate_coefficient_for_Maxwellian_electrons_m³_per_s": {"kT = 2 eV": 2.3e-16, "kT = 3 eV": 2.2e-15, "kT = 5 eV": 1.6e-14, "kT = 10 eV": 8.4e-14}, "agreement": "Its first level, at 11.23 eV, is 1% above ωB97M-V's vertical ionisation energy without its spin–orbit shift. Its peak is 7% above that on Hartree–Fock's levels, and its rate at kT = 3 eV is 6% above theirs."}, "in_ωB97M-V": {"dipole_moment_D": 1.13, "mean_polarisability_Å³": 9.15}, "atoms_in_ωB97X-D3(BJ)_Å": "Si 0.000 0.000 0.000; H -0.164 -1.044 -1.024; H -1.276 0.630 0.377; Cl 0.830 -0.839 1.663; Br 1.339 1.555 -0.791", "run_times": ["ωB97X-D3(BJ) relaxations of a neutral species, with its vibrations, and its single points in four functionals and with spin–orbit coupling, and its ions at that structure, its Hartree–Fock orbitals and its dipole in small fields, in PySCF (5 atoms): 179 s on 4 vCPUs (AMD EPYC).", "ωB97X-D3(BJ) single points of a neutral and its cation, with the neutral's Hartree–Fock orbitals and G0W0 levels, in PySCF (5 atoms): 42 s on 4 vCPUs (AMD EPYC)."]}